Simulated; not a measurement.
{"formula": "Sc2Se2S", "space_group": "C2/m", "property": "point defect", "of": {"defect": "Se vacancy"}, "method": {"name": "DD-RSH-CAM supercell at one k-point, with the atoms held where r²SCAN left them after a search in PBEsol, and corrected for its size", "program": "VASP 6.6.1, with our DFT code for the band gap and the permittivities, and pydefect 0.10.1 for the correction", "known_error": "Seven anion vacancies' levels were 0.2 eV from measured ones on average."}, "notes": ["Charges from +2 to 0 were calculated, in a supercell of 50 atoms whose images lie 10.5 Å apart. There, at one mean-value k-point, away from Γ, VASP relaxed five defect structures with PBEsol, and then, with r²SCAN, the best at each charge that the defect held. A relaxation stops, often at its first step in the second functional, once it is predicted to gain under 4 meV more in the first or 8 meV in the second, and that gain is counted. One that runs out of steps may have up to 50 meV left. The size correction (after Kumagai and Oba) uses a static permittivity of 21 to 25 by axis.", "A shallow level's depth isn't the hybrid's own, since the model takes its mass and permittivity from the study in r²SCAN."], "caution": "Some of these results are doubtful; see the notes after them.", "values": {"host_band_gap_eV": 1.8, "stable_charges": [2, 1, 0], "further_charges_may_be_stable": true, "transition_levels": [{"charges": "+2/+1", "above_valence_band_eV": 1.75, "below_conduction_band_eV": 0.05, "kind": "shallow donor"}, {"charges": "+1/0", "above_valence_band_eV": 1.79, "below_conduction_band_eV": 0.01, "kind": "shallow donor"}]}, "structure": {"cell": {"a": 6.524, "b": 11.458, "c": 6.487, "beta": 107.19}, "sites": [["Sc", "2a", 0, 0, 0], ["Sc", "2d", 0, 0.5, 0.5], ["Sc", "4g", 0, 0.3376, 0], ["Se", "8j", 0.2422, 0.164, 0.252], ["S", "4i", 0.2746, 0, 0.7685]], "relaxed_in": "r²SCAN", "starting_structure": "a calculated one, made by putting other elements into a structure from the Materials Project or the Crystallography Open Database and relaxing it with the learned potential PET-OMat"}, "ground_state": {"method": "r²SCAN", "program": "our DFT code", "energy_above_hull_meV_per_atom": 8, "magnetic_order": "none"}, "notes_on_the_results": {"notes": ["VASP then ran DD-RSH-CAM on two of the defect's structures and on the perfect cell, with the atoms held. Those are the states that were stable in r²SCAN or might become so, and the hybrid hasn't tested any other charge. The valence-band top is the perfect cell's highest level, moved by r²SCAN's step from its k-point to the true top, and the gap of 1.8 eV is DD-RSH-CAM's by our DFT code. DD-RSH-CAM's share of exact exchange falls from 100% at short range to 12% at long range, which is the inverse of the crystal's electronic permittivity, and is half way between at 0.4 Å.", "As the Fermi level rises through the gap, the defect's charge goes from +2 to +1, then 0. (+2/+1) is shallow: no deeper state of its electron was found, and a hydrogen-like model with a calculated band mass of 0.46 free-electron masses binds it by roughly 0.049 eV. (+1/0) is shallow: no deeper state of its electron was found, and a hydrogen-like model with a calculated band mass of 0.46 free-electron masses binds it by roughly 0.012 eV. No negative state was found to be stable in the gap.", "Counting from the valence-band top, the study from r²SCAN's energies, in HSE06's gap of 1.5 eV, has (+2/+1) shallow, about 0.049 eV from the conduction-band bottom by a hydrogen-like model; (+1/0) shallow, about 0.012 eV from the conduction-band bottom by a hydrogen-like model.", "At a charge of +2, its 4 nearest Sc (at first 2.67 to 2.76 Å away) move about 0.3 Å outwards.", "In DD-RSH-CAM some of the charge is in a band at a charge of +1, so that state is left out.", "No run was made at a negative charge, since the search stops where PBEsol shows no level of the defect's own for more electrons, so such a state isn't ruled out.", "These further numbers aren't settled. A state at a charge of +1 isn't counted, since some of the charge is in a band. If it is counted, then by DD-RSH-CAM's own states, at +2 and +1, (+2/+1) lies 0.05 eV inside the conduction band. The energy of so spread an electron depends on the cell. At its one k-point, the perfect crystal's lowest empty level lies 0.45 eV above the conduction-band bottom, and the electron gains up to 0.21 eV by exchange with itself.", "The remaining notes are on the crystal's structure and ground state.", "At its size, the gap in r²SCAN is typically 20 to 40% too narrow, by our tests, and can be under half the real one."]}, "run_times": {"this_property": ["Our DFT code, r²SCAN DFPT permittivity and Born charges with their ground state (10 atoms, 80 k-points, further k-points of its own for the field's response): 56 s on 16 vCPUs (AMD EPYC).", "Our DFT code, RPA@r²SCAN dielectric matrix at one q-point with its ground state (10 atoms, 3 k-points, 966 empty bands, 150 eV screening cutoff): 11 s on 16 vCPUs (AMD EPYC).", "Our DFT code, DD-RSH-CAM single point (10 atoms, 80 k-points): 1.7 min on 16 vCPUs (Intel Xeon 6975P-C).", "Our DFT code, DD-RSH-CAM's screened stand-in single point with band energies (10 atoms, 80 k-points, bands at 2 k-points): 2.4 min on 16 vCPUs (Intel Xeon).", "Our DFT code, r²SCAN single point (10 atoms, 36 k-points): 5 s on 4 vCPUs (AMD EPYC 9R45).", "Our DFT code, HSE06 single point with band energies (10 atoms, 80 k-points, bands at 2 k-points): 2.6 min on 16 vCPUs (Intel Xeon).", "Our DFT code, r²SCAN single point with band energies (10 atoms, 100 k-points, bands at 4 k-points): 13 s on 4 vCPUs (Intel Xeon 6975P-C).", "Our DFT code, r²SCAN DFPT Γ-point phonons, permittivity and Born charges with their ground state (10 atoms, 80 k-points, further k-points of its own for the field's response): 3.5 min on 4 vCPUs (Intel Xeon Gold 6455B).", "pydefect, finite-size charge corrections, 6 runs: 2 to 4 s each on 4 vCPUs (AMD EPYC), summing to 18 s.", "Its runs, timed or not, include those on the perfect crystal, and the semilocal search for the defect's structures."]}}